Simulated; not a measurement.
{"formula": "CuGaSeS", "space_group": "I2_12_12_1", "property": "point defect", "of": {"defect": "N on Se's site"}, "method": {"name": "r²SCAN supercell at one k-point, searched from several starting structures in PBEsol, corrected for its size, and set against HSE06's band edges", "program": "VASP 6.6.1, with our DFT code for the band edges and the permittivity, and pydefect 0.10.1 for the correction", "known_error": "Twenty-four acceptors' levels were 0.26 eV from measured ones on average, and mostly too deep; formation energies were 0.5 eV off for Schottky and Frenkel pairs, nearly all in halides, and a like calculation of neutral oxygen vacancies was 0.8 eV off."}, "notes": ["Charges from +1 to −1 were calculated, in a supercell of 48 atoms whose images lie 10.2 Å apart. There, at one mean-value k-point, away from Γ, VASP relaxed eight defect structures with PBEsol, and then, with r²SCAN, the best at each charge that the defect held. A relaxation stops, often at its first step in the second functional, once it is predicted to gain under 4 meV more in the first or 8 meV in the second, and that gain is counted. One that runs out of steps may have up to 50 meV left. The size correction (after Kumagai and Oba) uses a static permittivity of 10.4 to 11.2 by axis.", "N₂ is taken as no richer than at 1000 K and 1 bar, and all else is at 0 K.", "Only the nearest neighbours are listed, so longer bonds may be left out.", "The remaining notes are on the crystal's structure and ground state.", "r²SCAN puts Cu's and Ag's filled d levels too high, so such a compound's gap is typically 0.6 to 1.1 eV too narrow, and can close."], "structure": {"cell": {"a": 5.437, "b": 5.477, "c": 10.821}, "sites": [["Cu", "4c", 0, 0.25, 0.1101], ["Ga", "4c", 0, 0.25, 0.6216], ["Se", "4a", 0.7593, 0, 0.25], ["S", "4b", 0.25, 0.9949, 0]], "relaxed_in": "r²SCAN", "starting_structure": "a calculated one from the Materials Project"}, "values": {"host_band_gap_eV": 1.74, "stable_charges": [0, -1], "transition_levels": [{"charges": "0/-1", "above_valence_band_eV": 0.06, "below_conduction_band_eV": 1.68, "kind": "shallow acceptor"}], "formation_energy_with_fermi_level_at_valence_band_top_eV": {"0": 2.61, "-1": 2.67}, "formation_energy_with_fermi_level_in_mid_gap_eV": 1.8, "growth_for_these_energies": {"favours_the_defect": "most", "chemical_potentials_from_elements_at_0_K_eV": {"N": -1.03, "Se": -0.91}, "in_equilibrium_with": ["the phases into which the crystal would decompose, in its place", "elemental Cu", "N₂ gas at 1000 K and 1 bar", "solid CuGaSe₂ from the Materials Project", "solid GaSe from the Materials Project"]}}, "ground_state": {"method": "r²SCAN", "program": "our DFT code", "energy_above_hull_meV_per_atom": 8, "magnetic_order": "none"}, "notes_on_the_results": {"notes": ["Aligned by the mean electrostatic potential, HSE06's valence-band top lies 0.64 eV below r²SCAN's, and its conduction-band bottom 0.19 eV above r²SCAN's, whose gap is 0.91 eV with the supercell's settings. Unless it is said below, a deep level stays put while those edges move, so its depth changes by that edge's shift.", "The level (0/−1) is shallow: no deeper state of its hole was found by a search that began in PBEsol, and a hydrogen-like model with a calculated band mass of 0.51 free-electron masses binds it by roughly 0.06 eV.", "At a charge of −1, it has 2 Ga at 1.91 Å and 2 Cu at 2.00 Å, where Se had 2 Ga at 2.41 Å and 2 Cu at 2.42 Å.", "These energies put the crystal 8 meV per atom above its competing phases of other formulas, which is within the functional's error, so it is taken as level with them, which narrows the chemical potentials' range or fixes them."]}, "run_times": {"this_property": ["Our DFT code, r²SCAN single point (8 atoms, 72 k-points): 7 s on 4 vCPUs (Intel Xeon 6975P-C).", "Our DFT code, HSE06 single point with band energies (8 atoms, 5×5×5 k-mesh, bands at 1 k-point): 80 s on 16 vCPUs (AMD EPYC).", "Our DFT code, r²SCAN single point with band energies (8 atoms, 128 k-points, bands at 4 k-points): 19 s on 4 vCPUs (AMD EPYC).", "Our DFT code, r²SCAN DFPT Γ-point phonons, permittivity and Born charges with their ground state (8 atoms, 128 k-points, 10×10×10 k-mesh for the density and further k-points of its own for the field's response): 81 s on 16 vCPUs (AMD EPYC).", "pydefect, finite-size charge corrections, 7 runs: 2 to 4 s each on 4 vCPUs, summing to 21 s.", "Its runs, timed or not, include those on the perfect crystal, and any on an element, but not those behind its hull of competing phases."]}}